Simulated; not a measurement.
{"formula": "RbClO3", "space_group": "R3m", "property": "band gap under pressure", "method": {"name": "r²SCAN, from cells of slightly less and more volume with the shape and atoms relaxed, at 0 K", "program": "dft", "known_error": "In our tests of r²SCAN on nine mostly stiff crystals without moments, the gap's dE/d ln V was on average 1.0 eV from the measured one and its dE/dP 7 meV per GPa, though a soft crystal's error per GPa can be many times that."}, "notes": ["The remaining notes are on the crystal's structure and ground state.", "The gap in r²SCAN is typically 20 to 30% too narrow, by our tests."], "caution": "The crystal's structure or ground state is in some doubt; see the notes after the results.", "values": {"gap_slope_with_pressure_meV_per_GPa": -90.9, "gap_slope_with_log_volume_eV": 1.76, "least_direct_gap_slope_with_log_volume_eV": 1.76, "hydrostatic_bulk_modulus_GPa": 19.4}, "structure": {"cell": {"a": 6.077, "c": 8.113}, "sites": [["Rb", "3a", 0, 0, 0], ["Cl", "3a", 0, 0, 0.4665], ["O", "9b", 0.1314, 0.8686, 0.3961]], "relaxed_in": "r²SCAN", "starting_structure": "a measured one from the Crystallography Open Database"}, "ground_state": {"method": "r²SCAN", "program": "dft", "energy_above_hull_meV_per_atom": 97, "band_gap_eV": 5.66, "magnetic_order": "none"}, "notes_on_the_results": {"notes": ["With 2% less and more volume (steps of 0.02 in ln V), and the shape and atoms relaxed, the pressure changes by +0.42 and −0.36 GPa, which is a bulk modulus of 19.4 GPa. Each 1% of volume changes a by 0.18% and c by 0.64%.", "The r²SCAN gap changes by −35 meV when squeezed and by +35 meV when stretched, so dE/d ln V is 1.76 eV and dE/dP is −90.9 meV per GPa.", "The gap stays direct, so the least direct gap has nearly the same slope.", "The remaining notes are on the crystal's structure and ground state.", "Learned potentials relaxed some other structures of this formula and put them higher, and DFT didn't calculate them, so one may still be lower."]}, "run_times": {"this_property": ["r²SCAN relaxation in a fixed cell, 7 runs (5 atoms, 500 k-points): from 10 s (1 step) to 20 s (4 steps) on 4 vCPUs (AMD EPYC), summing to 1.7 min.", "r²SCAN single point with band energies, 3 runs (5 atoms, 108 k-points): from 5 s (bands at 36 k-points) to 8 s (bands at 44 k-points) on 4 vCPUs (AMD EPYC), summing to 20 s.", "Together these used 8.1 vCPU-minutes."]}}